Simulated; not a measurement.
{"formula": "EuCo2P2", "space_group": "I4/mmm", "property": "barrier to an atom's migration", "of": {"atom": "Co", "mechanism": "interstitial", "path": "the easiest"}, "method": {"name": "r²SCAN in a supercell, on paths from nudged elastic bands in the learned potential PET-OMat", "program": "The DFT code, with UPET 0.3.1 and ASE 3.30 for the paths", "known_error": ""}, "notes": ["The barrier is the least energy, above the lowest form of one isolated interstitial, at which the hops that were found join into an endless path. The energy to make the interstitial, its binding to other defects, and zero-point motion are left out.", "The supercell has 45 atoms and repeats every 9.7 Å, with the crystal's lattice held. The interstitial is neutral, since the crystal is a metal.", "The potential's own figures and the hops' lengths come from structures that the learned potential PET-OMat relaxed and DFT didn't. The potential was trained on PBE.", "For such a defect a potential can be much farther from DFT than for a simple ion in a salt. PET-OMat takes no spins as input, and learned mostly from parallel ones.", "The search follows a limited number of forms and hops, and can miss a lower path.", "Fixed settings of the search for hops, unless a run says otherwise: BFGS relaxes the defect's forms to 0.015 eV/Å or for 150 steps, whichever comes first. Each hop is first relaxed halfway along, in up to 5 of the roomiest ways past the atoms in between. Only hops that may bear on a barrier, and a few more, get a band, by one of those ways. Another way gets one only if its middle lies below that band's top, so a lower way can be missed. A band starts with 5 to 9 images between its ends, and has springs of 1 eV/Å² and the improved tangent. FIRE moves it to 0.3 eV/Å or for 25 steps, and then, with its top image climbing and looser limits for the others, to 0.04 eV/Å or for 80 steps. A band that passes a resting place is split there. A top image that hasn't settled is then moved on its own, by BFGS. A hop is given up if its ends relax to other places, if over 0.12 eV/Å is left on its top image, or if an atom jumps over 2.2 Å between images. In a larger cell BFGS relaxes each form and saddle to 0.01 eV/Å or for 110 steps, with a saddle kept from moving along its unstable mode, or along its band if none is found. It counts as lost there if its fastest atom's distance to one of its 4 nearest neighbours changes by over 0.3 Å. Any band still running 120 minutes into the search is stopped, and so is any relaxation at 180 minutes.", "Fixed settings of the denser bands in PET-OMat: up to 12 hops that still have no saddle, and may decide the easiest path or the barrier that was asked for, get such bands from two starts, and keep the lower. Those have 7 to 35 images between their ends, whatever number the run has set, and springs of 5 eV/Å². FIRE moves them whole for up to 250 steps, and only then do their top images climb, by BFGS. They are given up 220 minutes into the search, and in this potential the search's other two limits on time are 180 minutes longer than usual.", "Fixed settings of DFT's correction of a hop: it takes up to 10 quasi-Newton steps, which start from the potential's force constants and move no atom over 0.2 Å. They end once the next is predicted to change the energy by under 0.02 eV, or 0.06 after the last that is allowed, and that change is added. A saddle whose first forces reach 0.15 eV/Å (rms) is also tested by a step off it, if any step is left.", "The remaining notes are on the crystal's structure and ground state.", "r²SCAN puts Eu's filled 4f levels too high, which narrows the gap of a compound of divalent Eu or closes it, and its volume can be 5% too small.", "r²SCAN can give a metal moments that are too large, or that the real one lacks, and can choose the wrong order."], "caution": "Some of these results are doubtful; see the notes after them.", "structure": {"cell": {"a": 3.778, "c": 10.804}, "sites": [["Eu", "2a", 0, 0, 0], ["Co", "4d", 0, 0.5, 0.25], ["P", "4e", 0, 0, 0.3531]], "relaxed_in": "r²SCAN", "starting_structure": "a calculated one from the Materials Project"}, "values": {"barrier_eV": 0.47, "path_crosses_the_crystal": "in the ab plane", "hops_calculated_in_DFT": [{"between": "form A and form A", "length_Å": 0.91, "direction": "along a", "saddle_above_the_lowest_form_eV": 0.07}, {"between": "form A and form A", "length_Å": 3.32, "direction": "along ⟨110⟩", "saddle_above_the_lowest_form_eV": 0.47}, {"between": "form A and form A", "length_Å": 2.03, "direction": "along ⟨110⟩", "saddle_above_the_lowest_form_eV": 0.47}], "neighbours_of_the_moving_atom": {"at_the_limiting_saddle": "2 P at 2.02 to 2.06 Å and 3 Eu at 2.48 to 2.76 Å", "nearest_other_atom_there": "Co at 2.84 Å", "nearest_P_there_had_they_not_moved": "1.37 to 2.01 Å"}, "by_the_learned_potential_alone": {"barrier_without_size_correction_eV": 0.31, "energies_along_the_limiting_hop_without_size_correction_eV": [0.0, 0.14, 0.28, 0.31, 0.29, 0.14, 0.0], "limiting_hop_bows_by_Å": 0.5}}, "ground_state": {"method": "r²SCAN", "program": "dft", "energy_above_hull_meV_per_atom": 0, "magnetic_order": "ferromagnetic", "kind_of_order_is_decided_in_this_method": false}, "notes_on_the_results": {"notes": ["As the potential relaxes it in this supercell, without DFT, the interstitial can rest in several forms. Form A is at (0.00, 0.38, 0.50), with 2 P at 2.13 Å, 2 more P at 2.62 Å, 2 Eu at 2.42 Å and 2 Co at 2.67 Å. Form B, which is 0.51 eV higher, is at (0.00, 0.00, 0.16), with 1 Eu at 2.31 Å, 5 P at 2.45 to 2.64 Å and 4 Co at 2.39 Å.", "The barrier isn't corrected for the strain between the defect and its periodic copies, which is often worth 0.1 eV. The potential's correction, from a cell of 270 atoms (16.0 Å), wasn't applied, since its energies shift there against each other by up to 0.22 eV, which is more than strain would explain, so the cell's size may matter more than usual. With the larger cell's energies, the potential's own barrier would go from 0.31 to 0.26 eV. No elastic band was run there, and its forms and saddles were only relaxed again, so one of them may have turned into another.", "The supercell's net moment is 72.8 μB with the interstitial at rest, and 70.8 at the saddle, where the moving Co has 0.5. Each was started from one pattern of spins, and other states of the spins or orbitals, which weren't searched, could shift the barrier.", "On the potential's interstitial and saddle, r²SCAN found forces of 0.19 eV/Å (rms). Relaxing them in r²SCAN moved atoms by up to 0.09 Å. That took 1 step for the interstitial and 1 step for the saddle.", "Of 17 candidate hops, the potential has a finished band for 9. The search dropped 4 of the 17 beforehand, for lying over about 5 eV halfway or for sliding to another resting place. With no correction for the cell's size, it has the limiting hop's top at 0.31 eV. The lowest hops that this calculation left to the potential are one from form A to form B, of 2.58 Å, with its top at 1.31 eV; one from form A to form B, in which 2 atoms move together, by 3.59 and 2.14 Å, at 1.40 eV; one from form A to form B, in which 2 atoms move together, by 2.74 and 2.14 Å, at 1.41 eV. Those with no finished band include one from form A to form B, of 3.97 Å along ⟨101⟩, whose roughly relaxed middle lies at 1.16 eV.", "No barrier is given for all three directions, since the search in the learned potential failed to reach the saddle of a hop that may decide the barrier.", "In the supercell the potential has 0.08 eV for the saddle that limits its own easiest path, and on the same structures, with no atom moved, a second potential, MACE-MPA-0, has −0.02 eV.", "The remaining notes are on the crystal's structure and ground state.", "Learned potentials relaxed some other structures of this formula and put them higher, and DFT didn't calculate them, so one may still be lower.", "The magnetic order is undecided, since the lowest states are too close to rank with confidence."]}, "run_times": {"this_property": ["The learned potential PET-OMat, relaxations and nudged elastic bands for an interstitial's hops, then single points of the smaller cell in MACE-MPA-0 (46 atoms, at least 9 paths, minima and saddles relaxed again with 271 atoms): 37 min on 16 vCPUs (AMD EPYC).", "The learned potential PET-OMat, finite-difference Hessian to precondition DFT's steps, 4 runs (46 atoms): 24 to 30 s each on 4 vCPUs (AMD EPYC), summing to 1.8 min.", "r²SCAN single point, 10 runs (46 atoms, 72 k-points, spin-polarised): 72 s to 3.2 min each on 16 vCPUs (AMD EPYC), summing to 20 min.", "Together these used 15 vCPU-hours."]}}